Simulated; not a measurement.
{"formula": "CuMgNiF6", "space_group": "P4_2nm", "property": "Bader charges", "method": {"name": "r²SCAN+U (U = 3 eV on Cu and 2.4 eV on Ni), with Bader's analysis of the density", "program": "our DFT code", "known_error": "In our tests on over 100 crystals, our DFT code's and VASP's mean charges of an element differed by 0.01 e in the median, and by about 0.3 e at most, in perchlorates, where our DFT code's match a calculation with all the electrons."}, "notes": ["A Bader charge is not an oxidation state: in a salt it's usually smaller, and in an alloy it also counts how the atoms share the space.", "Our own script averages the atoms' charges, and gives any maximum of the density on a bond between two like atoms of a non-metal or metalloid to those atoms.", "The remaining notes are on the crystal's structure and ground state.", "In our tests on five chlorides and bromides, the gap in r²SCAN with a U was up to 1.5 eV too narrow. We have tested no fluoride, whose gap may be several eV too narrow.", "r²SCAN+U can choose the wrong magnetic order, or give one to a crystal that really has none.", "Where Cu is beyond divalent, the gap and the moments can be false: r²SCAN with a U gave both to LaCuO₃, whose films are paramagnetic metals (Wang et al., arXiv:2504.07369, 2025)."], "caution": "The crystal's structure or ground state is in some doubt; see the notes after the results.", "values": {"mean_charges_e": {"Cu": 1.48, "Mg": 1.8, "Ni": 1.51, "F": -0.8}, "mean_basin_volumes_Å3": {"Cu": 8.8, "Mg": 4.5, "Ni": 8.8, "F": 12.9}}, "structure": {"cell": {"a": 4.597, "c": 9.406}, "sites": [["Cu", "2a", 0, 0, 0], ["Mg", "2a", 0, 0, 0.3324], ["Ni", "2a", 0, 0, 0.6676], ["F", "4c", 0.2023, 0.2023, 0.4979], ["F", "4c", 0.198, 0.198, 0.1717], ["F", "4c", 0.2006, 0.2006, 0.8297]], "relaxed_in": "r²SCAN+U (U = 3 eV on Cu and 2.4 eV on Ni)", "starting_structure": "a calculated one from the Alexandria database"}, "ground_state": {"method": "r²SCAN+U", "program": "our DFT code", "energy_above_hull_meV_per_atom": 16, "magnetic_order": "antiferromagnetic", "kind_of_order_is_decided_in_this_method": false}, "notes_on_the_results": {"notes": ["The remaining notes are on the crystal's structure and ground state.", "The magnetic order is undecided, since the lowest states are too close to rank with confidence."]}, "run_times": {"this_property": ["Our DFT code, r²SCAN+U single point with Bader charges (18 atoms, 192 k-points, spin-polarised): 36 s on 16 vCPUs (AMD EPYC)."]}}